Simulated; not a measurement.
{"formula": "Eu2GeB2O8", "space_group": "Pbcn", "property": "surface energy and band edges", "of": {"face": "(1 0 0)", "termination": "O, with B at 0.22 Å beneath it as cut"}, "method": {"name": "r²SCAN on a slab, with HSE06 for the band edges that are marked so", "program": "dft", "known_error": "Magnets with a gap are untested, and on ten faces of other crystals ionisation energies were on average 0.8 eV too low in r²SCAN and 0.4 eV off in HSE06, and up to 1.7 and 1.1 too low."}, "notes": ["The slab was started in the crystal's magnetic order, and no other was tried at the face.", "Its f electrons can settle in other orbitals than the crystal's, which isn't checked directly. In our tests that moved a metal's surface energy by about 0.1 J/m², and made an oxide's far too high.", "The band edges are the crystal's own, and leave out the face's states in the gap.", "The moments are sizes, for each element's outermost atoms, however deep those lie. Each is within a sphere whose radius is about 0.4 of its atom's shortest bond, so a change in that bond at the face changes the value by that alone.", "The cut breaks 9.5 B–O (1.49 Å) and 9.5 Eu–O (2.36 Å) bonds per nm², for the two new faces together.", "The slab's atoms weren't shaken in DFT, so any distortion that orders the orbitals at the face may have been missed. In our tests with a U on six faces whose ions have a choice of orbitals, shaking lowered two surface energies, by 12 and 23%.", "The slab is bare and stoichiometric. A learned potential (PET-OMat) chose its cut and starting positions, from which r²SCAN relaxed it, with its middle held. A reconstruction may have been missed.", "The remaining notes are on the crystal's structure and ground state.", "r²SCAN puts Eu's filled 4f levels too high, which narrows the gap of a compound of divalent Eu or closes it, and its volume can be 5% too small. It also binds trivalent Eu too weakly, by about 0.6 eV for each Eu atom beyond its usual error, in our test against measurement.", "Beside the open 4f shell of trivalent Ce, Eu or Yb, the gap in r²SCAN usually opens at the 4f levels, and was 4 to 8 times too narrow in our tests on five oxides.", "r²SCAN can choose the wrong magnetic order, or give one to a crystal that really has none."], "caution": "The crystal's structure or ground state is in some doubt; see the notes after the results.", "structure": {"cell": {"a": 13.538, "b": 4.449, "c": 9.417}, "sites": [["Eu", "8d", 0.1405, 0.036, 0.0273], ["Ge", "4c", 0, 0.5769, 0.25], ["B", "8d", 0.2007, 0.4681, 0.2954], ["O", "8d", 0.0049, 0.2036, 0.9012], ["O", "8d", 0.1064, 0.3457, 0.2339], ["O", "8d", 0.1938, 0.4624, 0.4481], ["O", "8d", 0.2172, 0.2221, 0.74]], "relaxed_in": "r²SCAN", "starting_structure": "a measured one from the Crystallography Open Database", "slab": {"atoms": 104, "thickness_A": 27.1, "surface_cell": {"a": 4.45, "b": 9.42, "gamma": 90.0}}}, "values": {"surface_energy_J_per_m2": 1.05, "ionisation_energy_eV": 6.67, "electron_affinity_eV": 6.37, "ionisation_energy_hse06_eV": 7.93, "electron_affinity_hse06_eV": 4.79, "gap_at_face_eV": 0.13, "empty_surface_states_below_conduction_bottom_eV": 0.17, "tensile_surface_stress_averaged_over_directions_N_per_m": 2.2, "outer_atoms_move_out_from_slab_middle_A": {"O": -0.24}, "moment_within_spheres_of_topmost_atoms_μB": {"Eu": 6.03}, "their_moment_within_spheres_in_the_crystal_μB": {"Eu": 5.97}}, "ground_state": {"method": "r²SCAN", "program": "dft", "energy_above_hull_meV_per_atom": 9, "magnetic_order": "ferromagnetic"}, "notes_on_the_results": {"notes": ["The remaining notes are on the crystal's structure and ground state.", "Its Eu has a moment of about 6 μB, which marks it as trivalent, or nearly so. The real trivalent ion has no moment in its ground state, since its orbital moment, which is left out here, cancels its spin. r²SCAN also puts its one empty majority-spin 4f level at or just above the Fermi level, which closes any real gap or makes it far too narrow."]}, "run_times": {"this_property": ["The learned potential PET-OMat, first guess at the structure, which DFT may not use (52 atoms): 13 s on 4 vCPUs (AMD EPYC).", "The learned potential PET-OMat, screening and relaxations of candidate slabs, 6 runs: from 10 s (at most 96 atoms) to 17 min (at most 200 atoms, 11 faces) on 16 vCPUs, summing to 27 min.", "r²SCAN relaxation in a fixed cell, 6 runs (spin-polarised, cell with vacuum): from 1.9 min (52 atoms, 15 k-points, 8 steps) to 20 min (260 atoms, 6 k-points, 6 steps) on 16 vCPUs (Intel Xeon), summing to 57 min.", "r²SCAN relaxation in a fixed cell (156 atoms, 27 k-points, spin-polarised, cell with vacuum, 8 steps): 22 min on 32 vCPUs (Intel Xeon).", "r²SCAN single point, 10 runs (spin-polarised): from 43 s (52 atoms, 8 k-points, cell with vacuum) to 13 min (104 atoms, 52 k-points, cell with vacuum) on 16 vCPUs, summing to 47 min.", "r²SCAN single point (156 atoms, 52 k-points, spin-polarised, cell with vacuum): 21 min on 32 vCPUs (Intel Xeon).", "r²SCAN single point with band energies, 4 runs (spin-polarised): from 24 s (52 atoms, 20 k-points, bands at 1 k-point) to 19 min (260 atoms, 6 k-points, bands at 12 k-points, cell with vacuum) on 16 vCPUs (Intel Xeon), summing to 29 min.", "r²SCAN single point with band energies (156 atoms, 52 k-points, bands at 26 k-points, spin-polarised, cell with vacuum): 40 min on 32 vCPUs (Intel Xeon).", "HSE06 single point with band energies (52 atoms, 20 k-points, bands at 3 k-points, spin-polarised): 2.9 min on 32 vCPUs (Intel Xeon).", "HSE06 single point (52 atoms, 8 k-points, spin-polarised, cell with vacuum): 9.1 min on 16 vCPUs (Intel Xeon).", "HSE06 single point (104 atoms, 10 k-points, spin-polarised, cell with vacuum): 38 min on 32 vCPUs (Intel Xeon).", "Together these used 111 vCPU-hours.", "These runs were for 3 cuts of its faces together."]}}